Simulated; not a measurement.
{"formula": "BaAu4Sn", "space_group": "Cmcm", "property": "relaxed structure and formation energy", "method": {"name": "r²SCAN", "program": "our DFT code", "known_error": "On alloys and other crystals with few anions or none in our tests, it missed measured formation enthalpies by 0.05 eV per atom and volumes by 1.5% on average. Its competing phases and elements may have used any of our builds. Put on one zero, their energies agreed within 0.13 meV per atom in nine of ten, but about one magnetic run in fifty ended in another state."}, "notes": ["A learned potential took the relaxation's first steps, and DFT finished it. No distortion of lower symmetry was looked for, except any that an order of spins or orbitals brings, so the crystal may be unstable against one.", "The values with spin–orbit coupling rest on a further run, with no atom moved. All the others leave it out. In our tests on six compounds, our DFT code and VASP differed by 0.01 eV per atom on average in the coupling's effect on the formation energy.", "The hull is built from a list of measured and predicted phases of these elements, in the same method. Most of those were relaxed by a learned potential and then loosely by DFT, which in a few left the potential's cell as it was.", "In our tests the cohesive energies of 22 transition metals missed by 0.4 eV per atom on average, and a compound carries its elements' errors in proportion.", "The states at the Fermi level are averaged over about 0.1 eV.", "A label such as Au1 counts that element's sites, in the structure's order.", "The formation energy is relative to bcc Ba, fcc Au and grey Sn.", "Our list of phases has no other structure of this formula, so none was compared.", "r²SCAN puts grey tin, the reference for Sn, about 0.1 eV per atom too far below white tin, the metal (against the real difference in Mehl et al., arXiv:2010.07168). So a metal's formation energy can be about 0.1 eV too high for each Sn atom, as our fit to measured intermetallics also finds, with a wide scatter. That changes its energy above the hull only where elemental Sn is a competing phase."], "values": {"formation_energy_eV_per_atom": -0.428, "energy_above_hull_meV_per_atom": 88, "cohesive_energy_eV_per_atom": 3.59, "band_gap_eV": 0.0, "states_at_fermi_level_per_eV_per_atom": 0.2, "unenhanced_sommerfeld_coefficient_mJ_per_K2_per_mol_of_atoms": 0.48, "density_g_per_cm3": 11.35, "volume_Å3_per_atom": 25.45, "magnetic_order": "none", "formation_energy_with_spin_orbit_eV_per_atom": -0.405, "band_gap_with_spin_orbit_eV": 0.0, "states_at_fermi_level_with_spin_orbit_per_eV_per_atom": 0.21, "dimensions_of_bonding": 3, "is_polar": false, "nearest_neighbours_Å": {"Au–Sn": 2.69, "Ba–Au": 3.47}, "neighbours": {"Ba": "13 Au at 3.47 to 3.62 Å", "Au1": "2 Sn at 2.72 Å (180° apart), 2 Au at 3.56 Å and 4 Ba at 3.62 Å", "Au2": "2 Sn at 2.69 Å, 2 Au at 2.89 Å and 3 Ba (1 at 3.47 and 2 at 3.57 Å)", "Au3": "1 Sn at 2.71 Å, 4 Au (1 at 2.74 and 3 at 2.89 Å) and 3 Ba (1 at 3.47 and 2 at 3.61 Å)", "Sn": "6 Au (2 at 2.69, 2 at 2.71 and 2 at 2.72 Å) [octahedron, angles 82 to 108°]"}, "lowest_mixture_of_other_formulas": [{"formula": "BaAu5", "space_group": "P6/mmm", "share_of_atoms": 0.5, "formation_energy_eV_per_atom": -0.486, "structure_is_from": "the Materials Project"}, {"formula": "BaAu2Sn2", "space_group": "P4/nmm", "share_of_atoms": 0.278, "formation_energy_eV_per_atom": -0.641}, {"formula": "BaAu5Sn2", "space_group": "Pnma", "share_of_atoms": 0.222, "formation_energy_eV_per_atom": -0.424, "structure_is_by_analogy": true}], "energy_above_that_mixture_meV_per_atom": 88}, "structure": {"cell": {"a": 5.354, "b": 16.01, "c": 7.125}, "sites": [["Ba", "4c", 0, 0.3961, 0.25], ["Au", "4a", 0, 0, 0], ["Au", "4c", 0, 0.6131, 0.25], ["Au", "8f", 0, 0.2281, 0.5574], ["Sn", "4c", 0, 0.1281, 0.25]], "relaxed_in": "r²SCAN", "before_relaxation": {"source": "a calculated one from the Alexandria database", "space_group": "Cmcm", "cell": {"a": 5.411, "b": 16.033, "c": 7.244}, "sites": [["Ba", "4c", 0, 0.3951, 0.25], ["Au", "4a", 0, 0, 0], ["Au", "4c", 0, 0.6088, 0.25], ["Au", "8f", 0, 0.23, 0.5581], ["Sn", "4c", 0, 0.1303, 0.25]]}}, "notes_on_the_results": {"notes": ["No lower state came from starting with parallel spins.", "Its electrons could fill whole bands, but these overlap the next by at least 1.41 eV."]}, "run_times": {"relaxation_and_ground_state": ["The learned potential PET-MAD, first guess at the structure, which DFT may not use (12 atoms): 18 s on 4 vCPUs (AMD EPYC).", "Our DFT code, r²SCAN single point, 5 runs (12 atoms): from 24 s (120 k-points, light settings) to 74 s (270 k-points) on 4 vCPUs (Intel Xeon), summing to 3.6 min.", "Our DFT code, r²SCAN relaxation, 2 runs (12 atoms): 35 s (270 k-points, 5 steps) and 71 s (144 k-points, 7 steps) on 16 vCPUs (Intel Xeon).", "Our DFT code, r²SCAN single point with band energies (12 atoms, 144 k-points, bands at 134 k-points): 13 s on 16 vCPUs (AMD EPYC).", "Our DFT code, r²SCAN single point with density of states (12 atoms, 72 k-points, 576-point k-mesh for the density of states): 23 s on 16 vCPUs (Intel Xeon).", "Our DFT code, r²SCAN+SOC single point with density of states (12 atoms, 72 k-points, 576-point k-mesh for the density of states): 31 s on 16 vCPUs (AMD EPYC).", "Together these used 62 vCPU-minutes."]}}